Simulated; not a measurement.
{"formula": "CuRh2O4", "space_group": "Fd-3m", "property": "plasma frequency and Fermi velocity", "method": {"name": "r²SCAN+U (U = 3 eV on Cu)", "program": "The DFT code and BoltzTraP2 26.3.1", "known_error": "In our tests on 28 metals, its plasma frequencies missed the measured ones by 13% in the median and were mostly too high, most of all in the magnets Fe and FeSn, at 1.7 and 2.6 times the measured."}, "notes": ["BoltzTraP2 interpolated the bands from 56 irreducible k-points. The sums over the Fermi surface are at 300 K, without spin–orbit coupling. The plasma frequency is Drude's, unscreened. All electrons are taken to have one mean free path λ, which isn't calculated. Correlations that make electrons heavier are left out.", "These figures depend on the U, and this method can leave a real Mott insulator metallic.", "These are the figures of the magnetic order that is given, and can change much with that order.", "The remaining notes are on the crystal's structure and ground state.", "A measured crystal that otherwise matches it is reported with a distortion to a lower symmetry, which the calculated one lacks.", "A real form can lie above another if it is made at high pressure or temperature. DFT can also misrank two forms, as r²SCAN puts rutile above anatase, and hcp Co above bcc.", "r²SCAN+U can choose the wrong magnetic order, or give one to a crystal that really has none."], "caution": "The crystal's structure or ground state is in some doubt; see the notes after the results.", "structure": {"origin_choice": 2, "cell": {"a": 8.531}, "sites": [["Cu", "8a", 0.125, 0.125, 0.125], ["Rh", "16d", 0.5, 0.5, 0.5], ["O", "32e", 0.2626, 0.2626, 0.2626]], "relaxed_in": "r²SCAN+U (U = 3 eV on Cu)", "starting_structure": "a calculated one from the Materials Project"}, "values": {"plasma_frequency_eV": 1.78, "rms_fermi_velocity_1e5_m_per_s": 1.38, "resistivity_times_mean_free_path_1e-16_ohm_m2": 22.7, "spin_polarisation_of_current_percent": -100}, "ground_state": {"method": "r²SCAN+U", "program": "dft", "energy_above_hull_meV_per_atom": 36, "magnetic_order": "ferromagnetic", "kind_of_order_is_decided_in_this_method": false}, "notes_on_the_results": {"notes": ["The mean plasma frequency is 0.04 eV for the majority spin and 1.78 eV for the minority spin, which add in squares. In these sums the two spins have 0.00 and 0.70 states per eV and atom. With one relaxation time, the current's spin polarisation is 100%, in favour of the minority spin.", "The remaining notes are on the crystal's structure and ground state.", "Another structure of this formula, one built by analogy with a form of NaRh₂O₄, in space group Pnma, lies 25 meV per atom below the crystal.", "The magnetic order is undecided, since the lowest states are too close to rank with confidence.", "The Cu and Rh ions lie on a symmetry axis and, by a rough count from the net moment, may have their d level partly filled, and no run started from a Jahn–Teller distortion that alternates from ion to ion. So r²SCAN+U could have missed a gap that needs such a distortion, or an order of the orbitals or charges.", "The crystal comes out as a metal with its U, which suits insulators: a U favours moments, and an order of charges or orbitals that would open a gap can be missed."]}, "run_times": {"this_property": ["r²SCAN+U single point with band energies, 3 runs (14 atoms, 8×8×8 k-mesh, spin-polarised): from 8 s (bands at 29 k-points) to 24 s (bands at 320 k-points) on 16 vCPUs (AMD EPYC), summing to 44 s.", "BoltzTraP2, band interpolation and Boltzmann transport, 2 runs (14 atoms): 6 s (13 bands, 29 irreducible k-points) and 7 s (12 bands, 56 irreducible k-points) on 4 vCPUs (AMD EPYC).", "Together these used 13 vCPU-minutes."]}}